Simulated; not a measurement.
{"material": "amorphous SiO₂/largely crystalline HfO₂ with an oxide layer of 50% Lu and 50% Nb, at 3.6×10¹⁴ cations/cm²", "family": "thinner and thicker dipole layers between amorphous silica and largely crystalline hafnia", "design": {"dopant": "Lu", "codopant": "Nb", "share": 50, "cations": 4}, "added_cations_1e14_per_cm2": {"Lu": 1.81, "Nb": 1.81}, "method": "Learned potentials made this structure. NEP89 quenched the two films, and PET-MAD relaxed them, and then, with every mass set to 25 u, melted the middle of the stack at 5000 K, held it at 3200 K for 4.5 ps, cooled it to 1400 K in 9 ps and then to 100 K, and relaxed it. r²SCAN at 500 eV (PAW, Γ point, dipole correction) then relaxed it for up to 12 steps, towards 0.12 eV/Å. Atoms tagged 0 stayed where the potentials put them, and those tagged 2 moved as one body. The undoped stacks' and crystalline oxides' values were calculated beforehand in the DFT code, with the same PAW files. A threshold shift is the vacuum step of a blank, which is the same stack with a layer of HfO₂, less this stack's. The blank's layer has as many cations as this one. What HSE06 adds to the blank is taken from a blank with eight. No cell was tested for whether bonds still join the silica to the hafnia.", "check_against_measurements": "At this dose the method failed its check. With La, Al and Y, mean shifts from the blank were 0.165 V off, where predicting no shift gives 0.166, though the three came out in the measured order. From the stack with no layer, which wasn't the check's zero, they were 0.05 V off. The measured values were interpolated or scaled from other doses, and the other elements and quantities are unchecked at this one. No measured shift was compared for Lu. No measured shift was compared for Nb.", "limits": "There is no silicon channel, gate metal or fixed charge, and the layer was put at the interface by hand. The potentials have no explicit long-range electrostatics. PET-MAD's energies favour large dipoles more than r²SCAN's do, so it probably exaggerates differences between layers. The slab's free faces can set its gap. The melt's height is fixed by an assumed volume for each oxide, which the added thickness mostly repeats.", "note": "This is one small glass. Its step scatters from glass to glass by 0.6 to 1.2 V, depending on the layer, so only the mean of many is a prediction. A state's shares are as the DFT code divides it among the atoms, and another division would give other shares.", "zero_of_the_shifts": "The blank only adds HfO₂ to HfO₂, which should shift nothing, yet its vacuum step lies 0.21 ± 0.05 V from that of the stack with no layer, for an unknown cause. So the zero of these shifts is unsure by about that much, and those from the blank were mostly more negative than the measured ones. This layer's mean shift is negative from the blank and positive from the stack with no layer, so the calculation doesn't show which way it moves a threshold.", "threshold_shift_of_all_cells_V": {"mean": -0.045, "standard_error": 0.076, "cells": 127, "mean_from_the_stack_with_no_layer": 0.175}, "r2SCAN": {"vacuum_step_hafnia_less_silica_eV": -1.403, "slab_gap_eV": 4.085, "highest_filled_state_shares": {"O": 0.94, "Si": 0.0, "Hf": 0.05, "Lu": 0.0, "Nb": 0.0}, "lowest_empty_state_shares": {"O": 0.34, "Si": 0.0, "Hf": 0.09, "Lu": 0.01, "Nb": 0.56}, "threshold_shift_V": -0.472, "largest_force_left_eV_per_angstrom": 0.057, "dopants": {"Lu": {"effective_coordination_number": 5.13, "oxygen_bond_angstrom": 2.218, "share_of_its_oxygens_on_Si": 0.6, "share_of_its_oxygens_on_Hf": 0.5}, "Nb": {"effective_coordination_number": 4.37, "oxygen_bond_angstrom": 1.896, "share_of_its_oxygens_on_Si": 0.33, "share_of_its_oxygens_on_Hf": 0.44}}, "Si_O_Si_bridges": 42, "oxygens_on_one_Si": 12, "O_O_bonds": 0}, "structure_from_the_learned_potentials": {"cell_angstrom": [10.5, 10.5, 28.0], "elements": "O Si Si Si O O O Si O O O Si Si O Si O Si Si Si O Si O O Si O O O Si Si O O O O O Si O O Si O O Si O O O O Si O O Si O O O O Si O Si O O O Si Si O O Si O O O O O O O O Hf O O Hf O O O O Hf O O Hf Hf O Hf O O O Hf O Hf O O O O O Hf O Hf O O O Hf O O Hf O O Hf Hf O O Hf O O O O Hf Hf O O O O Hf O Hf O O Hf O O O Hf O O O Hf O Hf O O Hf Lu O O O Lu Nb O Nb O O O O", "tags": "111000111110010001101110010110011100010110000011001010110000011100100001212122111212211222111112212121112212111121222211221111222212112222221121111111111111", "positions_angstrom": [[2.856, 3.377, 12.126], [3.824, 4.427, 11.357], [6.358, 7.397, 9.139], [1.159, 3.825, 5.934], [6.919, 7.622, 5.95], [6.469, 1.469, 6.171], [10.189, 3.94, 9.758], [9.507, 2.636, 10.441], [9.363, 0.793, 13.466], [7.769, 0.064, 11.25], [7.792, 9.422, 13.803], [8.874, 3.632, 6.259], [10.361, 4.846, 8.435], [5.306, 3.54, 18.024], [3.841, 4.795, 5.738], [1.033, 4.197, 7.521], [7.846, 0.888, 6.848], [7.294, 0.994, 9.953], [4.735, 9.985, 9.816], [4.77, 3.497, 5.339], [6.47, 5.641, 11.737], [10.059, 1.158, 9.99], [2.392, 8.667, 12.564], [8.081, 8.376, 6.833], [1.217, 0.791, 8.171], [7.739, 4.965, 12.37], [1.856, 8.238, 7.351], [5.76, 1.964, 18.28], [0.492, 10.49, 9.346], [8.982, 2.022, 6.553], [10.392, 9.069, 8.803], [5.393, 4.322, 11.878], [5.502, 8.56, 9.874], [5.767, 6.738, 12.744], [2.26, 1.358, 7.068], [3.602, 4.779, 7.337], [3.718, 9.927, 8.561], [9.94, 2.384, 13.508], [2.317, 4.683, 5.145], [7.887, 2.491, 10.248], [2.368, 2.248, 13.179], [7.567, 8.204, 8.393], [1.594, 2.268, 5.919], [10.159, 4.002, 5.308], [4.715, 6.122, 5.416], [6.066, 3.047, 6.222], [3.436, 5.963, 11.623], [5.695, 0.79, 9.805], [0.318, 7.854, 7.827], [0.245, 6.421, 8.6], [1.479, 9.91, 10.458], [8.157, 9.908, 6.292], [1.98, 0.851, 12.479], [4.162, 3.597, 8.279], [9.847, 2.842, 11.985], [7.781, 0.302, 12.88], [7.372, 3.883, 5.697], [3.384, 2.216, 7.88], [7.768, 0.681, 8.434], [3.17, 9.232, 7.185], [5.41, 7.195, 6.426], [3.903, 3.99, 9.802], [6.687, 6.28, 10.257], [2.446, 10.03, 11.712], [5.585, 6.609, 7.941], [2.811, 0.039, 6.291], [3.97, 10.155, 11.217], [9.612, 7.793, 6.706], [8.996, 4.578, 7.582], [4.389, 8.449, 6.494], [5.712, 3.369, 7.794], [4.698, 8.334, 14.255], [4.232, 0.056, 22.426], [8.249, 9.875, 16.74], [5.705, 0.057, 21.041], [3.141, 10.478, 18.758], [2.94, 8.814, 22.798], [8.225, 7.055, 20.847], [0.214, 8.489, 15.12], [6.963, 8.825, 19.179], [0.978, 1.938, 17.357], [8.228, 3.556, 20.848], [9.747, 1.458, 18.58], [4.233, 3.557, 22.429], [6.817, 5.309, 21.333], [2.835, 7.425, 16.652], [9.231, 4.736, 15.856], [5.7, 7.058, 21.039], [0.134, 1.806, 22.849], [0.133, 8.808, 22.851], [6.314, 5.024, 16.807], [9.664, 5.065, 19.319], [8.924, 3.324, 18.77], [7.149, 1.794, 19.107], [1.909, 5.264, 19.246], [2.979, 0.058, 20.84], [5.38, 8.805, 22.854], [9.646, 8.734, 18.982], [9.485, 3.556, 22.429], [3.542, 1.964, 14.22], [1.566, 5.311, 21.327], [8.922, 3.214, 14.44], [5.288, 3.84, 15.43], [2.761, 0.768, 16.938], [1.57, 1.809, 21.326], [0.449, 7.06, 21.036], [4.165, 8.706, 18.647], [6.82, 1.807, 21.334], [7.809, 3.718, 17.164], [0.101, 0.844, 15.963], [4.094, 2.284, 16.038], [9.064, 6.805, 18.762], [5.705, 3.558, 21.042], [6.944, 5.798, 18.963], [1.569, 8.809, 21.324], [0.454, 0.058, 21.035], [0.131, 5.308, 22.852], [5.378, 5.308, 22.855], [1.757, 8.981, 19.22], [3.388, 3.979, 18.845], [9.482, 7.057, 22.428], [8.231, 0.051, 20.848], [2.597, 6.504, 14.285], [0.592, 6.903, 17.599], [1.828, 1.745, 19.205], [8.538, 10.226, 18.692], [2.977, 3.559, 20.845], [9.487, 0.055, 22.428], [8.191, 5.309, 22.802], [8.194, 1.809, 22.803], [9.456, 9.995, 15.238], [2.937, 5.313, 22.798], [2.672, 3.35, 17.076], [0.358, 5.53, 15.12], [6.818, 8.807, 21.332], [2.973, 7.066, 20.843], [0.452, 3.559, 21.036], [2.941, 1.81, 22.797], [4.23, 7.059, 22.427], [5.381, 1.807, 22.855], [2.456, 7.173, 18.594], [5.946, 7.069, 16.599], [8.191, 8.806, 22.805], [5.667, 7.418, 18.527], [6.774, 3.583, 13.713], [7.323, 5.349, 15.015], [6.83, 1.496, 13.292], [4.48, 1.535, 19.165], [6.618, 7.603, 14.568], [1.215, 7.055, 15.783], [4.244, 5.845, 18.491], [3.656, 7.334, 13.106], [10.343, 3.595, 17.188], [8.579, 6.353, 16.899], [5.653, 1.27, 16.834], [0.979, 2.637, 13.955]]}, "structure_after_r2SCAN": {"cell_angstrom": [10.5, 10.5, 28.0], "elements": "O Si Si Si O O O Si O O O Si Si O Si O Si Si Si O Si O O Si O O O Si Si O O O O O Si O O Si O O Si O O O O Si O O Si O O O O Si O Si O O O Si Si O O Si O O O O O O O O Hf O O Hf O O O O Hf O O Hf Hf O Hf O O O Hf O Hf O O O O O Hf O Hf O O O Hf O O Hf O O Hf Hf O O Hf O O O O Hf Hf O O O O Hf O Hf O O Hf O O O Hf O O O Hf O Hf O O Hf Lu O O O Lu Nb O Nb O O O O", "tags": "111000111110010001101110010110011100010110000011001010110000011100100001212122111212211222111112212121112212111121222211221111222212112222221121111111111111", "positions_angstrom": [[2.925, 3.406, 12.116], [3.892, 4.46, 11.356], [6.359, 7.402, 9.132], [1.159, 3.825, 5.934], [6.919, 7.622, 5.95], [6.469, 1.469, 6.171], [10.205, 3.942, 9.754], [9.52, 2.643, 10.435], [9.448, 0.854, 13.476], [7.799, 0.104, 11.279], [7.89, 9.488, 13.838], [8.874, 3.632, 6.259], [10.361, 4.846, 8.435], [5.48, 3.637, 18.072], [3.841, 4.795, 5.738], [1.033, 4.197, 7.521], [7.846, 0.888, 6.848], [7.312, 1.004, 9.959], [4.744, 9.989, 9.81], [4.77, 3.497, 5.339], [6.535, 5.672, 11.73], [10.058, 1.162, 9.986], [2.426, 8.69, 12.592], [8.081, 8.376, 6.833], [1.217, 0.791, 8.171], [7.819, 5.009, 12.347], [1.856, 8.238, 7.351], [5.941, 2.062, 18.287], [0.494, 10.491, 9.352], [8.982, 2.022, 6.553], [10.392, 9.069, 8.803], [5.46, 4.355, 11.882], [5.508, 8.564, 9.869], [5.856, 6.779, 12.74], [2.26, 1.358, 7.068], [3.602, 4.779, 7.337], [3.718, 9.927, 8.561], [10.012, 2.446, 13.498], [2.317, 4.683, 5.145], [7.899, 2.508, 10.237], [2.441, 2.284, 13.175], [7.567, 8.204, 8.393], [1.594, 2.268, 5.919], [10.159, 4.002, 5.308], [4.715, 6.122, 5.416], [6.066, 3.047, 6.222], [3.509, 5.998, 11.612], [5.712, 0.79, 9.815], [0.318, 7.854, 7.827], [0.245, 6.421, 8.6], [1.467, 9.924, 10.486], [8.157, 9.908, 6.292], [2.042, 0.88, 12.495], [4.162, 3.597, 8.279], [9.871, 2.869, 11.972], [7.861, 0.359, 12.909], [7.372, 3.883, 5.697], [3.384, 2.216, 7.88], [7.768, 0.681, 8.434], [3.17, 9.232, 7.185], [5.41, 7.195, 6.426], [3.944, 4.004, 9.804], [6.723, 6.296, 10.243], [2.459, 10.043, 11.723], [5.585, 6.609, 7.941], [2.811, 0.039, 6.291], [3.975, 10.156, 11.205], [9.612, 7.793, 6.706], [8.996, 4.578, 7.582], [4.389, 8.449, 6.494], [5.712, 3.369, 7.794], [4.785, 8.401, 14.23], [4.453, 0.17, 22.44], [8.434, 9.966, 16.759], [5.925, 0.172, 21.055], [3.345, 10.573, 18.77], [3.16, 8.928, 22.812], [8.445, 7.17, 20.861], [0.379, 8.577, 15.143], [7.16, 8.934, 19.199], [1.13, 2.019, 17.362], [8.448, 3.671, 20.862], [9.94, 1.553, 18.601], [4.453, 3.671, 22.443], [7.037, 5.424, 21.347], [3.018, 7.478, 16.636], [9.364, 4.818, 15.858], [5.92, 7.172, 21.053], [0.354, 1.92, 22.863], [0.353, 8.922, 22.866], [6.439, 5.109, 16.83], [9.871, 5.157, 19.313], [9.102, 3.425, 18.773], [7.334, 1.91, 19.114], [2.123, 5.364, 19.255], [3.2, 0.172, 20.855], [5.601, 8.92, 22.868], [9.849, 8.834, 18.994], [9.705, 3.671, 22.444], [3.619, 2.024, 14.221], [1.786, 5.425, 21.341], [9.016, 3.288, 14.441], [5.418, 3.901, 15.456], [2.916, 0.843, 16.957], [1.79, 1.923, 21.34], [0.669, 7.174, 21.05], [4.368, 8.817, 18.617], [7.04, 1.921, 21.348], [7.956, 3.835, 17.191], [0.26, 0.932, 15.952], [4.223, 2.327, 16.026], [9.263, 6.891, 18.764], [5.925, 3.672, 21.056], [7.157, 5.909, 18.988], [1.789, 8.924, 21.339], [0.674, 0.173, 21.05], [0.352, 5.422, 22.866], [5.598, 5.422, 22.869], [1.973, 9.085, 19.232], [3.545, 4.035, 18.844], [9.703, 7.172, 22.443], [8.451, 0.165, 20.863], [2.743, 6.529, 14.283], [0.785, 7.008, 17.62], [2.042, 1.904, 19.209], [8.736, 10.31, 18.709], [3.198, 3.674, 20.859], [9.708, 0.169, 22.442], [8.411, 5.424, 22.817], [8.414, 1.924, 22.818], [9.611, 10.074, 15.248], [3.158, 5.427, 22.812], [2.843, 3.427, 17.053], [0.488, 5.621, 15.127], [7.038, 8.922, 21.346], [3.193, 7.181, 20.857], [0.672, 3.674, 21.051], [3.161, 1.924, 22.812], [4.45, 7.173, 22.441], [5.602, 1.921, 22.869], [2.655, 7.272, 18.581], [6.136, 7.172, 16.637], [8.411, 8.921, 22.819], [5.858, 7.511, 18.564], [6.878, 3.657, 13.734], [7.438, 5.432, 15.03], [6.916, 1.558, 13.327], [4.682, 1.617, 19.189], [6.703, 7.676, 14.574], [1.375, 7.128, 15.789], [4.451, 5.93, 18.487], [3.744, 7.384, 13.084], [10.495, 3.673, 17.175], [8.778, 6.433, 16.905], [5.822, 1.368, 16.842], [1.05, 2.704, 13.926]]}, "run_times": ["melt and quench of 2 cells with the learned potential PET-MAD, 64 runs (156 atoms): 2,317 to 8,830 s each on 4 vCPUs (AMD EPYC, Intel Xeon).", "r²SCAN relaxation, 128 runs (156 atoms): 82 to 700 s each on 16 vCPUs (AMD EPYC, Intel Xeon).", "HSE06 single point, 4 runs (156 atoms): 394 to 645 s each on 16 vCPUs (AMD EPYC, Intel Xeon)."]}